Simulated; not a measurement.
{"formula": "LiSrVF6", "space_group": "P312", "property": "magnetic ground state among collinear orders", "method": {"name": "r²SCAN+U (U = 1 eV on V)", "program": "dft", "known_error": "On oxides and halides with a U in our tests, it told rightly whether a magnet has a net moment or is an antiferromagnet in 158 of 184, missed measured ordered moments by 0.3 μB on average, and gave an order to 10 of 11 that really have none. Its competing phases and elements may have used any of our builds. Put on one zero, their energies agreed within 0.13 meV per atom in nine of ten, but about one magnetic run in fifty ended in another state."}, "notes": ["The moments are spins alone, and a site's is that within a sphere whose radius is about 0.4 of its atom's shortest bond.", "In our tests on five chlorides and bromides, the gap in r²SCAN with a U was up to 1.5 eV too narrow. We have tested no fluoride, whose gap may be several eV too narrow."], "caution": "Some of these results are doubtful; see the notes after them.", "structure": {"cell": {"a": 5.197, "c": 5.231}, "sites": [["Li", "1a", 0, 0, 0], ["Sr", "1d", "1/3", "2/3", 0.5], ["V", "1e", "2/3", "1/3", 0], ["F", "6l", 0.3461, 0.0369, 0.791]], "relaxed_in": "r²SCAN+U (U = 1 eV on V)", "starting_structure": "a calculated one from the Alexandria database"}, "values": {"magnetic_order": "ferromagnetic", "kind_of_order_is_decided_in_this_method": false, "net_moment_μB_per_formula_unit": 2.0, "magnetisation_T": 0.19, "site_moments_μB": {"V": 1.54}}, "ground_state": {"method": "r²SCAN+U", "program": "dft", "energy_above_hull_meV_per_atom": 10}, "notes_on_the_results": {"notes": ["The lowest orders that were compared lie within 1 meV per magnetic atom of each other, so in this method the crystal would order only below about 10 K, if at all, unless other pairs of spins couple more strongly.", "The magnetic order is undecided, since the lowest states are too close to rank with confidence. One of them has opposed spins and no net moment, and the values are for another.", "This is the lowest state found from six collinear starts. With the full k-points, and relaxed only where that promised a gain, the best other state, in which the share of V–V pairs that are opposed is 2/3 at 5.20 Å and all at 5.23 Å, lies within 0.1 meV per V of it. The gap depends on the order: in r²SCAN+U and on the same k-points, another state, with opposed spins and no net moment, has a gap that is 0.05 eV wider.", "The electrons with a U may settle in several states, and this is the lowest that a search found in this cell."]}}